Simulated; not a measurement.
{"formula": "SiTe2", "space_group": "I-42d", "property": "lattice thermal conductivity", "of": {"temperature_K": 300}, "method": {"name": "the phonons' Boltzmann equation with three-phonon, four-phonon and isotope scattering, and wave-like tunnelling between branches, on forces from r²SCAN+rVV10", "program": "The DFT code, phono3py 4.13 and FourPhonon 1.3, with our own scripts for the force constants", "known_error": "In our test of r²SCAN near 300 K on 44 crystals that are bonded in three dimensions, it lay typically 13% above single crystals' measured values and 50% above polycrystals', and one in ten was off by a factor of 2."}, "notes": ["The conductivity is a mean over directions, for the perfect lattice as it is at 0 K, whether or not that survives to this temperature.", "The force constants were fitted to the forces in 156 randomly displaced supercells, with Born charges found by perturbation theory with r²SCAN.", "The strongest bonds set the cubic forces' share, which says little of a loosely held atom.", "The carriers' medians are weighted by the heat that each mode carries, and that of the free path needn't be the product of the other two. These medians follow whichever modes still carry the heat, so more scattering can raise them.", "Branches are counted from the lowest at each wavevector.", "The phonons' mesh has 2,366 wavevectors, and a listed mode's share of the heat is that of all its equivalent wavevectors together. The modes nearest Γ also stand for the longer waves that the mesh misses, so their shares, and those of the lowest frequencies, depend on the mesh.", "Tunnelling between branches is in the conductivity, and is left out of the shares of the heat and of the medians.", "The grains' walls are taken to scatter every phonon. The values by axis within one grain have the bulk crystal's tunnelling.", "Wavevectors q are in the reciprocal axes of the conventional cell.", "The values leave out spin–orbit coupling.", "The remaining notes are on the crystal's structure and ground state.", "Without spin–orbit coupling, a narrow gap in r²SCAN+rVV10 of a compound of Sb, Te, Hg or Tl can be too wide as well as too narrow.", "With spin–orbit coupling a gap in r²SCAN+rVV10 is usually too narrow, so it needn't be nearer the real one than the gap without."], "structure": {"cell": {"a": 6.337, "c": 9.912}, "sites": [["Si", "4a", 0, 0, 0], ["Te", "8d", 0.2403, 0.25, 0.125]], "relaxed_in": "r²SCAN+rVV10", "starting_structure": "a calculated one from the Open Quantum Materials Database"}, "values": {"conductivity_W_per_m_K": 3.2, "conductivity_by_axis_W_per_m_K": {"a": 2.9, "b": 2.9, "c": 3.7}, "isotopically_pure_conductivity_W_per_m_K": 3.3, "conductivity_in_100_nm_grains_W_per_m_K": 2.3, "conductivity_by_axis_within_one_100_nm_grain_W_per_m_K": {"a": 2.2, "b": 2.2, "c": 2.5}, "frequency_below_which_heat_is_carried_in_100_nm_grains_cm-1": {"50%": 41, "90%": 119}, "percent_of_heat_by_the_lowest_three_branches_in_100_nm_grains": 59, "lattice_thermal_diffusivity_mm2_per_s": 2.8, "isochoric_heat_capacity_MJ_per_m3_K": 1.15, "heat_carriers": {"median_free_path_nm": 29, "median_speed_km_per_s": 1.4, "median_lifetime_ps": 20, "percent_of_heat_capacity_that_carries_half_the_heat": 3.6}, "frequency_below_which_heat_is_carried_cm-1": {"50%": 35, "90%": 99}, "percent_of_heat_by_frequency_cm-1": {"0 to 50": 68, "50 to 100": 22, "100 to 150": 4, "150 to 200": 0, "200 to 250": 0, "250 to 300": 0, "300 to 350": 3, "over 350": 3}, "percent_of_heat_by_branch": {"1": 32, "2": 19, "3": 18, "4": 4, "5": 5, "6": 5, "7 to 18": 18}, "modes_that_carry_the_most_heat": [{"branch": 3, "at": "q = (0, 0, 1/7)", "equivalent_wavevectors": 2, "frequency_cm-1": 12, "speed_km_per_s": 2.5, "lifetime_ps": 260, "percent_of_heat": 2.0}, {"branch": 3, "at": "q = (1/13, 0, 0)", "equivalent_wavevectors": 4, "frequency_cm-1": 12, "speed_km_per_s": 2.9, "lifetime_ps": 89, "percent_of_heat": 1.4}, {"branch": 3, "at": "q = (1/13, 0, 1/7)", "equivalent_wavevectors": 8, "frequency_cm-1": 20, "speed_km_per_s": 3.1, "lifetime_ps": 35, "percent_of_heat": 1.3}, {"branch": 1, "at": "q = (2/13, 1/13, 1/7)", "equivalent_wavevectors": 16, "frequency_cm-1": 14, "speed_km_per_s": 2.0, "lifetime_ps": 56, "percent_of_heat": 1.2}, {"branch": 2, "at": "q = (1/13, 0, 0)", "equivalent_wavevectors": 4, "frequency_cm-1": 9, "speed_km_per_s": 2.2, "lifetime_ps": 120, "percent_of_heat": 1.1}, {"branch": 1, "at": "q = (1/13, 0, 1/7)", "equivalent_wavevectors": 8, "frequency_cm-1": 8, "speed_km_per_s": 1.2, "lifetime_ps": 180, "percent_of_heat": 1.0}, {"branch": 1, "at": "q = (1/13, 0, 0)", "equivalent_wavevectors": 4, "frequency_cm-1": 5, "speed_km_per_s": 1.3, "lifetime_ps": 300, "percent_of_heat": 1.0}, {"branch": 3, "at": "q = (2/13, 1/13, 1/7)", "equivalent_wavevectors": 16, "frequency_cm-1": 31, "speed_km_per_s": 2.7, "lifetime_ps": 24, "percent_of_heat": 0.9}], "heat_capacity_weighted_anharmonic_linewidth_percent_of_frequency": 0.74, "cubic_forces_at_classical_thermal_displacements_percent_of_harmonic": 17, "four_phonon_percent_of_heat_carrying_phonons_scattering": 9, "tunnelling_percent_of_conductivity": 2}, "ground_state": {"method": "r²SCAN+rVV10", "program": "dft", "energy_above_hull_meV_per_atom": 3, "magnetic_order": "none"}, "notes_on_the_results": {"notes": ["The conductivity would be 10% higher without four-phonon scattering, and 1% higher in the relaxation-time approximation.", "Our own correction for the longest sound waves, which phono3py's mesh samples poorly, gives 5% of the conductivity.", "By the fitted force constants, the lowest optical mode at Γ is 50 cm⁻¹, with 98% of its kinetic energy on Te; and the lowest mode of the waves that double the cell, at q = (1/2, 0, 1/2), is 30 cm⁻¹, with 91% of its kinetic energy on Te. Under 40 cm⁻¹ the fit can be off by tens of cm⁻¹, and can hide a weak instability.", "A separate calculation of its harmonic spectrum, by frozen waves, found no imaginary mode at its own wavevectors."]}, "run_times": {"this_property": ["Drawing of randomly displaced supercells: 1 s on 4 vCPUs (Intel Xeon).", "r²SCAN+rVV10 single point, 102 runs: from 7 s (30 atoms, 6 k-points) to 19 s (30 atoms, 12 k-points) on 16 vCPUs (AMD EPYC), summing to 18 min.", "r²SCAN+rVV10 single point, 58 runs: from 15 s (18 atoms, 12 k-points) to 27 s (24 atoms, 9 k-points) on 4 vCPUs (AMD EPYC), summing to 19 min.", "r²SCAN DFPT permittivity and Born charges with their ground state (6 atoms, 75 k-points, further k-points of its own for the field's response): 46 s on 4 vCPUs (AMD EPYC).", "phono3py and FourPhonon, phonon Boltzmann transport with three-phonon scattering and randomly sampled four-phonon processes, after a fit of force constants to given forces (6 atoms, 2,366 three-phonon q-points): 2.8 min on 16 vCPUs (Intel Xeon).", "Together these used 6.8 vCPU-hours."]}}